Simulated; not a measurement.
{"formula": "CuFeAu2O6", "space_group": "C2/c", "property": "magnetic ground state among collinear orders", "method": {"name": "r²SCAN+U (U = 3 eV on Cu and 2.5 eV on Fe)", "program": "dft", "known_error": "On oxides and halides with a U in our tests, it told rightly whether a magnet has a net moment or is an antiferromagnet in 158 of 184, missed measured ordered moments by 0.3 μB on average, and gave an order to 10 of 11 that really have none. Its competing phases and elements may have used any of our builds. Put on one zero, their energies agreed within 0.13 meV per atom in nine of ten, but about one magnetic run in fifty ended in another state."}, "notes": ["The moments are spins alone, and a site's is that within a sphere whose radius is about 0.4 of its atom's shortest bond.", "A label such as O1 counts that element's sites, in the structure's order.", "The values with spin–orbit coupling rest on a further run, with no atom moved and the spins started along c. All the others leave it out.", "In our tests on ten oxides and oxychlorides of divalent Cu, the gap in r²SCAN with a U missed measured ones by 0.4 eV on average, and was from 1.0 too narrow to 0.4 too wide.", "Where Cu is beyond divalent, the gap and the moments can be false: r²SCAN with a U gave both to LaCuO₃, whose films are paramagnetic metals (Wang et al., arXiv:2504.07369, 2025)."], "caution": "Some of these results are doubtful; see the notes after them.", "values": {"magnetic_order": "antiferromagnetic", "kind_of_order_is_decided_in_this_method": true, "net_moment_μB_per_formula_unit": 0.0, "site_moments_μB": {"Cu": [0.83, -0.83], "Fe": [3.85, -3.85], "O1": [0.11, -0.11], "O2": [0.04, -0.04]}, "with_spin_orbit": {"sizes_of_spin_moments_μB": {"Cu": 0.83, "Fe": 3.85}}, "without_it_on_the_same_k_points": {"sizes_of_spin_moments_μB": {"Cu": 0.83, "Fe": 3.85}}, "list_of_orders": [{"order": "Cu opposed to Fe (spins opposed in none of the Cu–Cu pairs at 2.99 Å, all of the Cu–Fe pairs at 3.92 Å and all at 4.96 Å)", "energy_meV_per_magnetic_atom": -21}, {"order": "spins opposed in none of the Cu–Cu pairs at 2.99 Å, all of the Cu–Fe pairs at 3.92 Å and none at 4.96 Å", "energy_meV_per_magnetic_atom": -19.9}, {"order": "the ground state's order (spins opposed in all of the Cu–Cu pairs at 2.99 Å, all of the Cu–Fe pairs at 3.92 Å and none at 4.96 Å)", "energy_meV_per_magnetic_atom": -19.7}, {"order": "parallel spins", "energy_meV_per_magnetic_atom": 0}]}, "structure": {"cell": {"a": 9.848, "b": 9.451, "c": 4.987, "beta": 90.28}, "sites": [["Cu", "4e", 0, 0.0908, 0.25], ["Fe", "4e", 0, 0.5957, 0.25], ["Au", "8f", 0.2489, 0.1517, 0.7662], ["O", "8f", 0.1106, 0.052, 0.5588], ["O", "8f", 0.1079, 0.2494, 1.0002], ["O", "8f", 0.1096, 0.4436, 0.4427]], "relaxed_in": "r²SCAN+U (U = 3 eV on Cu and 2.5 eV on Fe)", "starting_structure": "a calculated one from the Alexandria database"}, "ground_state": {"method": "r²SCAN+U", "program": "dft", "energy_above_hull_meV_per_atom": 129}, "notes_on_the_results": {"notes": ["By their coarse meshes of k-points, the list's energies can be several meV off.", "Spins are opposed in all of the Cu–Cu pairs at 3.03 Å and in all of the Fe–Fe pairs at 3.08 Å. The spins form alternating (001) layers, 2.5 Å apart.", "This is the lowest state found from 13 collinear starts. The list's distances and energies, per Cu or Fe atom, are from rougher runs with fewer k-points, on the structure relaxed from parallel spins. With the two compared states relaxed and with the full k-points, this state lies 45 meV per Cu or Fe atom below parallel spins. The order that is lowest in the list ends 21 meV per Cu or Fe atom above this one. The list leaves out further states, from −15.4 up.", "This order ends lower than in the list, after a relaxation that shifts atoms by up to 0.08 Å.", "The electrons with a U may settle in several states, and this is the lowest that a search found in this cell."]}}